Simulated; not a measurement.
{"formula": "Cd2(SO4)(OH)2", "space_group": "C2/c", "property": "point defect", "of": {"defect": "In on Cd's site"}, "method": {"name": "HSE06 supercell at one k-point, with the atoms held where r²SCAN left them after a search in PBEsol, and corrected for its size", "program": "VASP 6.6.1, with our DFT code for the band gap and the permittivities, and pydefect 0.10.1 for the correction"}, "notes": ["Charges from +1 to −1 were calculated, in a supercell of 88 atoms whose images lie 10.1 Å apart. There, at one mean-value k-point, away from Γ, VASP relaxed eleven defect structures with PBEsol, and then, with r²SCAN, the best at each charge that the defect held. A relaxation stops, often at its first step in the second functional, once it is predicted to gain under 4 meV more in the first or 8 meV in the second, and that gain is counted. One that runs out of steps may have up to 50 meV left. The size correction (after Kumagai and Oba) uses a static permittivity of 7.0 to 8.1 by axis.", "Only the nearest neighbours are listed, so longer bonds may be left out.", "The remaining notes are on the crystal's structure and ground state.", "The gap in r²SCAN is typically 20 to 30% too narrow, by our tests."], "caution": "Some of these results are doubtful; see the notes after them.", "values": {"host_band_gap_eV": 4.57, "stable_charges": null, "transition_levels": [{"charges": "+1/-1", "above_valence_band_eV": null, "below_conduction_band_eV": null}]}, "structure": {"cell": {"a": 11.602, "b": 7.753, "c": 6.485, "beta": 116.74}, "sites": [["Cd", "8f", 0.2487, 0.0974, 0.1866], ["H", "8f", 0.0904, 0.1398, 0.6931], ["S", "4e", 0, 0.3132, 0.25], ["O", "8f", 0.0417, 0.2056, 0.108], ["O", "8f", 0.1093, 0.4248, 0.4058], ["O", "8f", 0.1816, 0.1335, 0.7995]], "relaxed_in": "r²SCAN", "starting_structure": "a calculated one from the Materials Project"}, "ground_state": {"method": "r²SCAN", "program": "our DFT code", "energy_above_hull_meV_per_atom": 0, "magnetic_order": "none"}, "notes_on_the_results": {"notes": ["VASP then ran HSE06 on four of the defect's structures and on the perfect cell, with the atoms held. Those are the states that were stable in r²SCAN or might become so, and the hybrid hasn't tested any other charge. The valence-band top is the perfect cell's highest level, moved by r²SCAN's step from its k-point to the true top, and the gap of 4.6 eV is HSE06's by our DFT code.", "As the Fermi level rises through the gap, the defect's charge seems to go from +1 to −1. (+1/−1) isn't settled: at a charge of 0, the study in r²SCAN, with self-interaction taken out, traps its electron, and the hybrid binds it less than that study does, and by under 0.6 eV if at all, on a structure from that study. Whatever that state's energy, the charges +1 and −1 cross 4.34 eV above the valence-band top and 0.23 eV below the conduction-band bottom, so the donor level is at least that deep. The charge of −1 may not be stable at all, since the state at a charge of 0 may lie lower.", "Counting from the valence-band top, the study from r²SCAN's energies, in the same gap, has (+1/0) at 3.85 eV. That study's energy at a charge of 0 isn't plain r²SCAN's, whose self-interaction tends to spread a carrier. The trapped electron's energy is taken from its orbital, as calculated in the same structure without that carrier. Not all of that study's levels are settled.", "At a charge of +1, it has 6 O at 2.09 to 2.28 Å and 2 H at 2.56 Å, where Cd had 6 O at 2.20 to 2.41 Å and 2 H at 2.62 Å. At a charge of −1, it has 6 O at 2.51 to 2.77 Å and 2 H at 2.81 to 2.88 Å, where Cd had 6 O at 2.20 to 2.41 Å and 2 H at 2.62 Å.", "With self-interaction taken out, the study in r²SCAN traps an electron 0.72 eV from the conduction-band bottom, at a charge of 0. Methods can differ by half an eV or more on such a carrier, even on one structure.", "These further numbers aren't settled. A state at a charge of 0 isn't counted, since a carrier is bound less than in r²SCAN with its self-interaction taken out. If it is counted, then by HSE06's own states, at +1, 0 and −1, the metastable (+1/0) lies 0.12 eV below the conduction-band bottom.", "No starting structure put a second electron into the first one's distortion, so a state with two may lie lower than any here, which would deepen its level or add one.", "HSE06 often makes so wide a gap too narrow, by a few tenths of an eV or, in the widest, by over 2 eV, so levels may lie further from one edge or both than is given, and one just inside the true gap may be missed."], "on_the_method": {"known_error": "Twenty donors' levels were 0.13 eV from measured ones on average, but the eight deeper than 0.1 eV were 0.3 off and the worst 1.2."}}, "run_times": {"this_property": ["Our DFT code, r²SCAN single point (22 atoms, 36 k-points): 15 s on 4 vCPUs (Intel Xeon).", "Our DFT code, HSE06 single point with band energies (22 atoms, 3×3×3 k-mesh, bands at 1 k-point): 52 s on 16 vCPUs (AMD EPYC).", "Our DFT code, r²SCAN single point with band energies (22 atoms, 75 k-points, bands at 4 k-points): 21 s on 4 vCPUs (Intel Xeon).", "Our DFT code, r²SCAN DFPT Γ-point phonons, permittivity and Born charges with their ground state (22 atoms, 36 k-points, further k-points of its own for the field's response): 46 s on 16 vCPUs (AMD EPYC).", "pydefect, finite-size charge corrections, 18 runs: 2 to 4 s each on 4 vCPUs, summing to 49 s.", "Its runs, timed or not, include those on the perfect crystal, and the semilocal search for the defect's structures."]}}